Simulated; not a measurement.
{"formula": "Sr2ZrMoO6", "space_group": "P2_1/c", "property": "orbital make-up of the electronic states", "method": {"name": "r²SCAN+U (U = 2.7 eV on Mo), with Löwdin's projections of the states", "program": "our DFT code", "known_error": "In our tests on eleven compounds of Cr to Ni, VASP's U, which acts on other orbitals than our DFT code's, gave the d states 1 to 9 points more of the valence edge, in one made the lowest empty state another band's, and moved the d states' centre up by up to 0.4 eV and the anion's p down by up to 0.6 in the five where those were compared, while another choice of orbitals often changes a share by 10 to 60% of itself."}, "notes": ["Our DFT code projects the states on free atoms' orbitals, made orthogonal by Löwdin's method, and our own script averages over energy, so counts and shares are approximate.", "A shell's centre is the mean energy of the middle 80% of its filled states, over all its element's atoms, and its marks are the means around their 10% and 90% points. Its count includes its share of the bonds, so a formally empty shell has one too.", "What a shell has below the lowest energy that is counted, as in the 2s bands of N, O and F, is left out, so its count can be short.", "Energies are from the valence-band top, and states are counted down to −12 eV. A shell may have gaps between its marks, so its centre is a mean and needn't be a level. Weight in a distant band can pull a mark far out, and the centre too.", "The U lowers the filled states of the shell that it acts on and raises the empty ones, so these figures depend on its size.", "The shares of the highest filled and the lowest empty state are means over any states that are degenerate with them. Those within 0.3 eV can differ, since a flatter band nearby can outweigh that state.", "The rest of the states lies in shells that aren't named, such as most elements' outer s, or in no orbital, as between the atoms. Most metals' empty p shells aren't projected on, so their neighbours' counts and shares take in part of that weight.", "The empty d shell of Sr is projected on for the shares, and not for the counts.", "The d shell of Sr is wide enough to take in part of the neighbours' states, so its weight in the filled states can be too high.", "The remaining notes are on the crystal's structure and ground state.", "The gap in r²SCAN+U may be too narrow, but a U on Mo or W can also open a gap in a crystal that is really a metal.", "r²SCAN+U can choose the wrong magnetic order, or give one to a crystal that really has none."], "caution": "The crystal's structure or ground state is in some doubt; see the notes after the results.", "values": {"filled_shells": {"Zr 4d": {"electrons_per_atom": 1.9, "centre_eV": -4.41, "lower_mark_eV": -5.8, "upper_mark_eV": -2.4}, "Mo 4d": {"electrons_per_atom": 3.7, "centre_eV": -3.85, "lower_mark_eV": -5.8, "upper_mark_eV": -0.1}, "O 2p": {"electrons_per_atom": 5.1, "centre_eV": -3.48, "lower_mark_eV": -5.4, "upper_mark_eV": -2.0}}, "shares_within_0.3_eV_of_the_valence_band_top_percent": {"Mo 4d": 51, "O 2p": 40, "Zr 4d": 4, "Sr 4d": 3, "the rest": 3}, "shares_within_0.3_eV_of_the_conduction_band_bottom_percent": {"Mo 4d": 67, "O 2p": 18, "Zr 4d": 11, "Sr 4d": 3, "the rest": 2}, "shares_of_the_highest_filled_state_percent": {"Mo 4d": 51, "O 2p": 42, "Sr 4d": 4, "the rest": 3}, "shares_of_the_lowest_empty_state_percent": {"Mo 4d": 66, "Zr 4d": 19, "O 2p": 11, "Sr 4d": 3, "the rest": 1}}, "structure": {"cell": {"a": 5.77, "b": 5.765, "c": 9.898, "beta": 125.55}, "sites": [["Sr", "4e", 0.2432, 0.024, 0.7498], ["Zr", "2a", 0, 0, 0], ["Mo", "2d", 0.5, 0, 0.5], ["O", "4e", 0.1839, 0.2237, 0.4634], ["O", "4e", 0.2483, 0.7284, 0.4655], ["O", "4e", 0.3217, 0.0117, 0.2553]], "relaxed_in": "r²SCAN+U (U = 2.7 eV on Mo)", "starting_structure": "a calculated one from the Alexandria database"}, "ground_state": {"method": "r²SCAN+U", "program": "our DFT code", "energy_above_hull_meV_per_atom": 4, "magnetic_order": "antiferromagnetic"}, "notes_on_the_results": {"notes": ["The remaining notes are on the crystal's structure and ground state.", "The electrons with a U may settle in several states, and this is the lowest that a search found in this cell."]}, "run_times": {"this_property": ["Our DFT code, r²SCAN+U single point with density of states, 2 runs (40 atoms, 3×3×3 k-mesh, 7×7×7 k-mesh for the density of states, spin-polarised): 3.1 to 3.3 min each on 16 vCPUs (AMD EPYC).", "Of these, the runs added for the analysis of the shells (methods run: r²SCAN+U) used 53 vCPU-minutes.", "Of these, the runs added for the analysis of the band edges (methods run: r²SCAN+U) used 50 vCPU-minutes.", "A calculation may also rest on runs that weren't added for it."]}}